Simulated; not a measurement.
{"film": "amorphous In–Ga–Zn oxide (In:Ga:Zn = 2:1:3)", "defect": "none", "method": "Plane-wave PAW DFT in VASP 6.6.1, with the potentials In_d, Ga_d_GW, Zn, O and H, at 450 eV, in a periodic amorphous cell of about 72 metal atoms, made self-consistent at the one k-point (¼, ¼, ¼). Each run begins with a rough one in PBEsol, which in a charged cell gives a BRMIX warning, as it starts from neutral atoms. Every run is a single point at a structure that r²SCAN relaxed in our DFT code, in a cell that a learned potential had quenched. The O K edge is the absorption of X-rays by one O's 1s electron, in the dipole approximation, as the mean of three polarisations. The cell is made self-consistent, without spin, with a whole 1s electron or half of one taken from that O and from the cell, in the meta-GGA r²SCAN or LAK. With that density held, the empty levels are found at four special k-points. A line's energy is its level, plus the cost in total energy of the whole hole in the same functional, plus one constant for each method, which puts crystalline ZnO's highest peak at 537.6 eV, the median of seven published spectra, which span 1.1 eV. Lines are Gaussians, 1 eV wide at half height, and there are no vibrations or excitations of a second electron. Everything is for 528 to 548 eV. The edge is where the cross-section first reaches 0.25 Mb, the mean energy is weighted by it, and a peak is a maximum that stands out by 3% of the highest. An initial-state shift is the depth of r²SCAN's 1s level with no hole, less the mean in the perfect cell. The O were drawn at random. In, Ga and Zn count as bonded to O within 2.65, 2.35 and 2.5 Å, and to H within 2.45, 2.2 and 2.25, and H to O within 1.3.", "film's_making": "The film is modelled by 7 cubic, periodic and stoichiometric cells of 162 atoms, with no surface and no hydrogen of their own. A learned potential cooled each from a melt, at 10 K/ps from 1,900 to 700 K, at no pressure. 3 more of this film's cells were dropped for beginning to crystallise. r²SCAN relaxed the cells to zero pressure, though a cube keeps a shear stress of about 1 GPa, and aged them: it put a vacancy (neutral, and +2) or a proton at each O, or a hydride beside each metal atom, relaxed, undid that and relaxed again, and kept any form that was over 0.04 eV lower with no O–O or metal–metal bond. A wider search can still find lower ones. A sputtered or ALD film isn't made so, and its structure may differ.", "known_errors": "At three sites in r²SCAN with a whole hole, a 3×3×3 mesh in place of the four k-points changed the cross-section by 1% on average, and moved the edge and peaks by at most 0.1 eV, though a faint peak can come or go. No larger cell was tried, and no second code has repeated a spectrum.", "lab_check": "Six measured peaks of crystalline β-Ga₂O₃, In₂O₃ and Mg(OH)₂ were compared with our nearest ones. On the scale that we had fixed beforehand, from the highest peaks of ZnO and MgO, r²SCAN's with a whole hole were 1.0 eV off on average, or 30% of the peaks' spacing, which misses our bar of 15%. That matched different peaks of MgO, so after seeing the spectra we set the scale here on ZnO alone. On it the miss is 0.5 eV (15%) with a whole hole in either functional, which is no fresh test. Half a hole does as well on the oxides, but gives no separate first peak in the hydroxide. The heights weren't checked, and we found no measured spectrum of a film like these or of a defect.", "series": "O K edges: perfect cells of amorphous In–Ga–Zn oxide (In:Ga:Zn = 2:1:3)", "cell": {"name": "cell 7", "atoms": "In24 Ga12 Zn36 O90", "side_Å": 12.76, "film's_density_g/cm³": 6.06}, "atoms": [{"O": "atom 153", "neighbours_(and_how_many_O_each_metal_has)": "Ga at 1.84 Å (4 O), Zn at 2.00 Å (5 O), Zn at 2.05 Å (4 O), Ga at 2.14 Å (5 O)", "initial-state_shift_in_r²SCAN_eV": -0.52, "cross-section_in_Mb_at_every_0.5_eV_from_528_eV": {"r²SCAN, whole hole": "0.00 0.00 0.00 0.00 0.00 0.02 0.05 0.14 0.32 0.52 0.72 0.79 0.66 0.54 0.58 0.64 0.70 0.72 0.69 0.75 0.95 1.03 1.00 0.93 0.78 0.69 0.65 0.61 0.59 0.56 0.50 0.45 0.39 0.35 0.33 0.30 0.27 0.25 0.26 0.27 0.28"}, "peaks_in_eV_(and_Mb)": {"r²SCAN, whole hole": "533.4 (0.79), 538.4 (1.03)", "r²SCAN, half a hole": "533.5 (0.83), 536.1 (0.71), 539.1 (1.19)", "LAK, whole hole": "533.3 (0.73), 538.4 (1.01)"}, "edge_eV": {"r²SCAN, whole hole": 531.83, "r²SCAN, half a hole": 531.8, "LAK, whole hole": 531.7}, "mean_energy_eV": {"r²SCAN, whole hole": 538.79, "r²SCAN, half a hole": 539.17, "LAK, whole hole": 538.76}}, {"O": "atom 80", "neighbours_(and_how_many_O_each_metal_has)": "Ga at 1.78 Å (4 O), Zn at 1.88 Å (4 O), Zn at 1.97 Å (4 O)", "initial-state_shift_in_r²SCAN_eV": -0.44, "cross-section_in_Mb_at_every_0.5_eV_from_528_eV": {"r²SCAN, whole hole": "0.00 0.00 0.00 0.00 0.00 0.01 0.05 0.11 0.22 0.35 0.49 0.64 0.86 1.08 1.09 0.90 0.70 0.66 0.65 0.72 0.85 0.87 0.75 0.64 0.57 0.50 0.46 0.40 0.35 0.33 0.33 0.35 0.35 0.34 0.35 0.38 0.42 0.43 0.44 0.47 0.48"}, "peaks_in_eV_(and_Mb)": {"r²SCAN, whole hole": "534.7 (1.12), 538.3 (0.88)", "r²SCAN, half a hole": "534.9 (1.05), 538.5 (1.08)", "LAK, whole hole": "534.7 (1.08), 538.2 (0.84)"}, "edge_eV": {"r²SCAN, whole hole": 532.12, "r²SCAN, half a hole": 532.13, "LAK, whole hole": 531.96}, "mean_energy_eV": {"r²SCAN, whole hole": 538.85, "r²SCAN, half a hole": 539.15, "LAK, whole hole": 538.77}}, {"O": "atom 78", "neighbours_(and_how_many_O_each_metal_has)": "Zn at 1.96 Å (5 O), Zn at 2.06 Å (4 O), In at 2.17 Å (5 O), In at 2.31 Å (5 O)", "initial-state_shift_in_r²SCAN_eV": 0.37, "cross-section_in_Mb_at_every_0.5_eV_from_528_eV": {"r²SCAN, whole hole": "0.00 0.00 0.00 0.00 0.00 0.02 0.06 0.15 0.35 0.69 0.99 1.02 0.93 0.92 0.94 0.93 0.84 0.69 0.66 0.66 0.63 0.57 0.53 0.49 0.44 0.43 0.46 0.48 0.44 0.39 0.36 0.34 0.31 0.31 0.31 0.32 0.33 0.33 0.35 0.37 0.37"}, "peaks_in_eV_(and_Mb)": {"r²SCAN, whole hole": "533.3 (1.04), 541.4 (0.48)", "r²SCAN, half a hole": "535.4 (1.13)", "LAK, whole hole": "533.1 (1.04), 535.1 (0.93), 541.4 (0.46)"}, "edge_eV": {"r²SCAN, whole hole": 531.78, "r²SCAN, half a hole": 531.55, "LAK, whole hole": 531.7}, "mean_energy_eV": {"r²SCAN, whole hole": 538.19, "r²SCAN, half a hole": 538.33, "LAK, whole hole": 538.11}}, {"O": "atom 102", "neighbours_(and_how_many_O_each_metal_has)": "Zn at 1.90 Å (4 O), Zn at 1.92 Å (4 O), Zn at 1.99 Å (4 O), In at 2.19 Å (5 O)", "initial-state_shift_in_r²SCAN_eV": 0.17, "cross-section_in_Mb_at_every_0.5_eV_from_528_eV": {"r²SCAN, whole hole": "0.00 0.00 0.00 0.00 0.00 0.00 0.02 0.05 0.13 0.26 0.48 0.71 0.95 1.15 1.20 1.15 1.04 0.93 0.81 0.70 0.64 0.63 0.57 0.46 0.45 0.47 0.45 0.41 0.38 0.36 0.38 0.41 0.42 0.40 0.39 0.39 0.40 0.41 0.44 0.43 0.42"}, "peaks_in_eV_(and_Mb)": {"r²SCAN, whole hole": "534.9 (1.20)", "r²SCAN, half a hole": "535.2 (1.30)", "LAK, whole hole": "534.7 (1.13)"}, "edge_eV": {"r²SCAN, whole hole": 532.46, "r²SCAN, half a hole": 532.44, "LAK, whole hole": 532.34}, "mean_energy_eV": {"r²SCAN, whole hole": 538.77, "r²SCAN, half a hole": 539.02, "LAK, whole hole": 538.7}}, {"O": "atom 92", "neighbours_(and_how_many_O_each_metal_has)": "Zn at 2.10 Å (5 O), In at 2.19 Å (5 O), In at 2.21 Å (5 O), In at 2.48 Å (6 O), In at 2.53 Å (6 O)", "initial-state_shift_in_r²SCAN_eV": 0.2, "cross-section_in_Mb_at_every_0.5_eV_from_528_eV": {"r²SCAN, whole hole": "0.00 0.00 0.00 0.00 0.00 0.02 0.08 0.20 0.42 0.78 1.11 1.11 0.96 0.91 0.86 0.72 0.66 0.68 0.68 0.68 0.69 0.69 0.66 0.64 0.56 0.47 0.45 0.41 0.33 0.27 0.23 0.22 0.20 0.21 0.21 0.23 0.26 0.29 0.32 0.35 0.40"}, "peaks_in_eV_(and_Mb)": {"r²SCAN, whole hole": "533.2 (1.15)", "r²SCAN, half a hole": "533.2 (1.11), 538.1 (0.89)", "LAK, whole hole": "533.2 (1.13)"}, "edge_eV": {"r²SCAN, whole hole": 531.65, "r²SCAN, half a hole": 531.42, "LAK, whole hole": 531.63}, "mean_energy_eV": {"r²SCAN, whole hole": 537.8, "r²SCAN, half a hole": 537.93, "LAK, whole hole": 537.79}}, {"O": "atom 117", "neighbours_(and_how_many_O_each_metal_has)": "Ga at 1.86 Å (4 O), Zn at 1.99 Å (4 O), Zn at 2.09 Å (4 O), In at 2.18 Å (6 O)", "initial-state_shift_in_r²SCAN_eV": 0.78, "cross-section_in_Mb_at_every_0.5_eV_from_528_eV": {"r²SCAN, whole hole": "0.00 0.00 0.00 0.00 0.00 0.00 0.00 0.02 0.06 0.16 0.36 0.65 0.88 1.14 1.37 1.32 1.19 1.09 0.98 0.94 0.88 0.74 0.59 0.51 0.44 0.40 0.39 0.36 0.33 0.31 0.29 0.30 0.30 0.28 0.26 0.25 0.26 0.27 0.29 0.31 0.33"}, "peaks_in_eV_(and_Mb)": {"r²SCAN, whole hole": "535.1 (1.38)", "r²SCAN, half a hole": "536.0 (1.41), 537.8 (1.28)", "LAK, whole hole": "535.0 (1.35)"}, "edge_eV": {"r²SCAN, whole hole": 532.75, "r²SCAN, half a hole": 532.68, "LAK, whole hole": 532.72}, "mean_energy_eV": {"r²SCAN, whole hole": 538.24, "r²SCAN, half a hole": 538.58, "LAK, whole hole": 538.19}}, {"O": "atom 156", "neighbours_(and_how_many_O_each_metal_has)": "Ga at 1.88 Å (4 O), Zn at 2.00 Å (4 O), In at 2.14 Å (5 O), In at 2.38 Å (6 O)", "initial-state_shift_in_r²SCAN_eV": 0.28, "cross-section_in_Mb_at_every_0.5_eV_from_528_eV": {"r²SCAN, whole hole": "0.00 0.00 0.00 0.00 0.00 0.00 0.01 0.05 0.17 0.40 0.60 0.77 0.88 0.86 0.85 0.94 0.97 1.03 1.19 1.11 0.84 0.70 0.65 0.54 0.48 0.47 0.44 0.41 0.40 0.36 0.31 0.29 0.30 0.29 0.25 0.26 0.27 0.27 0.29 0.30 0.29"}, "peaks_in_eV_(and_Mb)": {"r²SCAN, whole hole": "534.1 (0.88), 537.1 (1.20)", "r²SCAN, half a hole": "537.3 (1.42)", "LAK, whole hole": "537.0 (1.14)"}, "edge_eV": {"r²SCAN, whole hole": 532.19, "r²SCAN, half a hole": 532.06, "LAK, whole hole": 532.16}, "mean_energy_eV": {"r²SCAN, whole hole": 538.28, "r²SCAN, half a hole": 538.58, "LAK, whole hole": 538.26}}, {"O": "atom 77", "neighbours_(and_how_many_O_each_metal_has)": "Zn at 1.83 Å (4 O), Zn at 1.87 Å (4 O), In at 2.08 Å (5 O)", "initial-state_shift_in_r²SCAN_eV": -0.74, "cross-section_in_Mb_at_every_0.5_eV_from_528_eV": {"r²SCAN, whole hole": "0.00 0.00 0.00 0.00 0.01 0.04 0.09 0.19 0.33 0.47 0.62 0.76 0.84 0.78 0.71 0.72 0.76 0.82 0.86 0.81 0.67 0.57 0.57 0.59 0.59 0.59 0.53 0.45 0.39 0.36 0.39 0.44 0.47 0.44 0.40 0.38 0.38 0.39 0.37 0.36 0.37"}, "peaks_in_eV_(and_Mb)": {"r²SCAN, whole hole": "534.0 (0.84), 537.1 (0.86), 540.2 (0.59), 543.9 (0.47)", "r²SCAN, half a hole": "533.9 (0.82), 537.1 (1.05), 540.1 (0.78), 543.6 (0.56)", "LAK, whole hole": "533.9 (0.84), 537.1 (0.81), 540.2 (0.59), 544.0 (0.45)"}, "edge_eV": {"r²SCAN, whole hole": 531.74, "r²SCAN, half a hole": 531.64, "LAK, whole hole": 531.64}, "mean_energy_eV": {"r²SCAN, whole hole": 538.77, "r²SCAN, half a hole": 539.03, "LAK, whole hole": 538.7}}], "mean_spectrum_of_those_atoms": {"cross-section_in_Mb_at_every_0.5_eV_from_528_eV": {"r²SCAN, whole hole": "0.00 0.00 0.00 0.00 0.00 0.01 0.04 0.11 0.25 0.45 0.67 0.81 0.87 0.92 0.95 0.92 0.86 0.83 0.81 0.80 0.77 0.73 0.66 0.60 0.54 0.50 0.48 0.44 0.40 0.37 0.35 0.35 0.34 0.33 0.31 0.31 0.32 0.33 0.34 0.36 0.37", "r²SCAN, half a hole": "0.00 0.00 0.00 0.00 0.01 0.04 0.08 0.16 0.28 0.44 0.62 0.74 0.82 0.89 0.95 0.97 0.97 0.97 0.98 0.99 0.97 0.93 0.87 0.79 0.72 0.67 0.62 0.56 0.51 0.47 0.45 0.43 0.41 0.39 0.37 0.37 0.37 0.38 0.39 0.41 0.41", "LAK, whole hole": "0.00 0.00 0.00 0.00 0.00 0.02 0.05 0.13 0.28 0.49 0.69 0.80 0.86 0.91 0.92 0.88 0.83 0.79 0.77 0.75 0.73 0.69 0.63 0.57 0.52 0.49 0.46 0.43 0.39 0.36 0.34 0.34 0.33 0.32 0.31 0.31 0.32 0.32 0.34 0.35 0.36"}, "peaks_in_eV_(and_Mb)": {"r²SCAN, whole hole": "535.0 (0.95)", "r²SCAN, half a hole": "537.4 (0.99)", "LAK, whole hole": "534.8 (0.92)"}, "edge_eV": {"r²SCAN, whole hole": 532.0, "r²SCAN, half a hole": 531.9, "LAK, whole hole": 531.92}, "mean_energy_eV": {"r²SCAN, whole hole": 538.47, "r²SCAN, half a hole": 538.72, "LAK, whole hole": 538.41}}, "run_times": ["r²SCAN ground state, with core levels and field gradients, in VASP (162 atoms): 465 s on 16 vCPUs (Intel Xeon).", "r²SCAN single point with a core hole, and its absorption at that density, in VASP, 8 runs (162 atoms): 1,957 to 2,381 s each on 16 vCPUs (AMD EPYC, Intel Xeon).", "r²SCAN single point with half a core hole, and its absorption at that density, in VASP, 8 runs (162 atoms): 1,847 to 2,909 s each on 16 vCPUs (AMD EPYC, Intel Xeon).", "LAK single point with a core hole, and its absorption at that density, in VASP, 8 runs (162 atoms): 1,415 to 2,631 s each on 16 vCPUs (AMD EPYC, Intel Xeon).", "LAK ground state, with core levels and field gradients, in VASP (162 atoms): 786 s on 16 vCPUs (Intel Xeon)."]}